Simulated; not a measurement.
{"formula": "Cs2NiBr5", "space_group": "I4mm", "property": "Bader charges", "method": {"name": "r²SCAN+U+rVV10 (U = 2.4 eV on Ni), with Bader's analysis of the density", "program": "our DFT code", "known_error": "In our tests on over 100 crystals, our DFT code's and VASP's mean charges of an element differed by 0.01 e in the median, and by about 0.3 e at most, in perchlorates, where our DFT code's match a calculation with all the electrons."}, "notes": ["A Bader charge is not an oxidation state: in a salt it's usually smaller, and in an alloy it also counts how the atoms share the space.", "Our own script averages the atoms' charges, and gives any maximum of the density on a bond between two like atoms of a non-metal or metalloid to those atoms.", "The remaining notes are on the crystal's structure and ground state.", "In our tests on five chlorides and bromides, the gap in r²SCAN with a U was up to 1.5 eV too narrow.", "r²SCAN+U+rVV10 can choose the wrong magnetic order, or give one to a crystal that really has none."], "values": {"mean_charges_e": {"Cs": 0.85, "Ni": 0.94, "Br": -0.53}, "mean_basin_volumes_Å3": {"Cs": 37.1, "Ni": 12.1, "Br": 36.6}}, "structure": {"cell": {"a": 7.527, "c": 10.152}, "sites": [["Cs", "4b", 0, 0.5, 0], ["Ni", "2a", 0, 0, 0.2149], ["Br", "2a", 0, 0, 0.9721], ["Br", "8c", 0.2239, 0.2239, 0.2514]], "relaxed_in": "r²SCAN+U+rVV10 (U = 2.4 eV on Ni)", "starting_structure": "a calculated one from the Open Quantum Materials Database"}, "ground_state": {"method": "r²SCAN+U+rVV10", "program": "our DFT code", "energy_above_hull_meV_per_atom": 100, "magnetic_order": "ferromagnetic"}, "notes_on_the_results": {"notes": ["The basins leave out 6% of the cell, where the density is under 0.001 electrons per bohr³."]}, "run_times": {"this_property": ["Our DFT code, r²SCAN+U+rVV10 single point with Bader charges (8 atoms, 256 k-points, spin-polarised): 21 s on 16 vCPUs (AMD EPYC)."]}}